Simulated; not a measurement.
{"material": "I4/mmm Pt₂Si(112) on Fm-3m CoSi₂(111)", "family": "joints between two conductors", "design": {"substrate": "CoSi2", "film": "Pt2Si", "fit": 1}, "method": "One abrupt interface between two stoichiometric slabs in vacuum, at 0 K, with the film strained to the substrate. Indices are on the axes of each space group's standard setting. Each crystal was relaxed beforehand in r²SCAN+rVV10 in VASP. The learned potential PET-MAD ranked its faces and endings, and with D3 chose the arrangement, and but for magnetic metals and some other magnets set the film's thinning and inner displacements and each slab's far face, which DFT holds as they are. r²SCAN+rVV10 in our DFT code (PAW, 480 eV, dipole correction) relaxed up to 6 Å on each side of the interface, and the same atoms of each slab alone, for up to three pairs of endings. The values are those of the pair with the highest work of separation less the cost of its two cuts, which is the potential's less what the bare slabs gain in DFT.", "check_against_measurements": {"summary": "The works were compared with published values for 30 pairs. The 6 pairs of solid elements, whose values rest on estimated surface energies, were 0.27 J/m² off (root mean square), but the 24 of a metal on a carbide, nitride or boride, mostly measured as liquid drops and then raised by 28% (the median by which the solid metals' calculated surface energies exceed their liquids' measured surface tensions), were 1.3 J/m² too high on average, and their differences hardly beat predicting none (1.15 against 1.26 J/m²). The work functions of 41 faces, nearly all of elements, were 0.31 eV off, and 0.11 eV too low on average. Works between other compounds, and the distance, are unchecked. About a fifth of the library was added after this comparison: most of its magnets, ordered alloys and semimetals, every crystal of over 24 atoms, and those with Pr, Nd or a noble gas.", "properties": {"work of separation": {"bar": "missed, with an error in a change of 1.18 J/m², against a bar of 0.45 and 1.44 for predicting no change", "least_change_taken_as_resolved": "1.45 J/m²"}, "contact potential": {"bar": "missed, with an error in a change of 0.41 eV, against a bar of 0.30 and 0.82 for predicting no change", "least_change_taken_as_resolved": "0.45 eV"}}}, "warnings": ["Nothing tests how far the two crystals would react in time, or whether this interface could be grown. Other faces, endings or oxygen contents can give very different values."], "substrate": {"formula": "CoSi2", "space_group": "Fm-3m", "lattice_lengths_A": [5.308, 5.308, 5.308], "face": "(111)", "cells_in_the_ending": 1, "outer_planes_before_relaxing": "Si, Co at 0.8 Å, Si at 1.5 Å", "on_the_relaxed_bare_face": "each element's outermost atom lies at a depth of 0.0 Å for Si and 0.7 Å for Co", "bare_work_function_eV": 5.23}, "film": {"formula": "Pt2Si", "space_group": "I4/mmm", "lattice_lengths_A": [3.938, 3.938, 5.954], "face": "(112)", "cells_in_the_ending": 1, "outer_planes_before_relaxing": "Pt₂Si, Pt₂Si at 2.0 Å", "on_the_relaxed_bare_face": "each element's outermost atom lies at a depth of 0.0 Å for Si and 0.1 Å for Pt", "note": "The lattice lengths are the unstrained crystal's, and the bare levels the strained film's.", "bare_work_function_eV": 5.32}, "fit": "6 cells of Pt₂Si(112) on 11 of CoSi₂(111), with [20-1] along [2-31], in 134.2 Å² and 240 atoms; the film is strained by +0.9% and −2.3% in the plane and +0.7% along its normal", "values": {"work_of_separation_J_per_m2": 2.88, "shortest_distance_across_A": 2.31, "contact_potential_eV": 0.09}, "standard_errors": {}, "definitions": {"work_of_separation_J_per_m2": "The energy to part the interface into two relaxed slabs, with the film still strained.", "shortest_distance_across_A": "The shortest distance between an atom of the substrate and one of the film.", "contact_potential_eV": "The film's work function less the substrate's, on the bare faces that join."}, "search": ["the learned potential PET-MAD, with D3's dispersion, relaxed 32 placings, and has a work of separation of 2.98 J/m² for this one", "CoSi₂ ends, before relaxing and in one cell of its face, in Si, Co at 0.8 Å, Si at 1.5 Å", "Pt₂Si ends, before relaxing and in one cell of its face, in Pt₂Si, Pt₂Si at 2.0 Å"], "other_endings": [], "bonding": "shortest distance across 2.31 Å (Pt–Si, the film's atom first); contacts within 1.17 times their covalent radii and 0.7 Å of both atoms' shortest: Pt–Si 12.7 per nm² at 2.31–2.87 Å, Si–Co 3.0 per nm² at 2.40–2.70 Å, Si–Si 4.5 per nm² at 2.42–2.57 Å, Pt–Co 8.2 per nm² at 2.70–2.99 Å", "structure": {"cell_A": [[-1.877, 9.751, 0.0], [-13.136, -3.25, 0.0], [0.0, 0.0, 35.84]], "symbols": "Si Co Si Si Co Si Si Co Si Si Co Si Si Co Si Si Co Si Si Co Si Si Co Si Si Co Si Si Co Si Si Co Si Si Co Si Si Co Si Si Co Si Si Co Si Si Co Si Si Co Si Si Co Si Si Co Si Si Co Si Si Co Si Si Co Si Si Co Si Si Co Si Si Co Si Si Co Si Si Co Si Si Co Si Si Co Si Si Co Si Si Co Si Si Co Si Si Co Si Si Co Si Si Co Si Si Co Si Si Co Si Si Co Si Si Co Si Si Co Si Si Co Si Si Co Si Si Co Si Si Co Si Pt Pt Si Pt Pt Si Pt Pt Si Pt Pt Si Pt Pt Si Pt Pt Si Pt Pt Si Pt Pt Si Pt Pt Si Pt Pt Si Pt Pt Si Pt Pt Si Pt Pt Si Pt Pt Si Pt Pt Si Pt Pt Si Pt Pt Si Pt Pt Si Pt Pt Si Pt Pt Si Pt Pt Si Pt Pt Si Pt Pt Si Pt Pt Si Pt Pt Si Pt Pt Si Pt Pt Si Pt Pt Si Pt Pt Si Pt Pt Si Pt Pt Si Pt Pt Si Pt Pt Si Pt Pt Si Pt Pt Si Pt Pt Si", "substrate_atoms": 132, "positions_from_the_learned_potential_A": [[-11.27, 2.17, 6.64], [-11.26, -0.0, 7.26], [-9.39, 1.08, 8.04], [-11.26, 0.0, 9.56], [-9.39, 1.08, 10.33], [-11.26, 2.17, 11.1], [-9.39, 1.07, 12.63], [-11.24, 2.16, 13.41], [-11.26, 0.01, 14.2], [-11.27, 2.19, 15.67], [-11.23, 0.02, 16.55], [-9.38, 1.17, 16.98], [-13.14, 5.42, 6.64], [-13.14, 3.25, 7.26], [-11.26, 4.33, 8.04], [-13.14, 3.25, 9.56], [-11.27, 4.33, 10.33], [-13.14, 5.42, 11.1], [-11.27, 4.33, 12.62], [-13.13, 5.43, 13.39], [-13.15, 3.24, 14.11], [-13.12, 5.43, 15.63], [-13.17, 3.25, 16.38], [-11.42, 4.33, 17.09], [-7.51, 2.17, 6.64], [-7.51, -0.0, 7.26], [-5.63, 1.08, 8.04], [-7.51, 0.0, 9.56], [-5.64, 1.08, 10.33], [-7.51, 2.17, 11.1], [-5.64, 1.1, 12.63], [-7.54, 2.16, 13.42], [-7.51, 0.0, 14.2], [-7.53, 2.18, 15.67], [-7.5, 0.01, 16.55], [-5.66, 1.14, 17.15], [-9.39, 5.42, 6.64], [-9.39, 3.25, 7.26], [-7.51, 4.33, 8.04], [-9.39, 3.25, 9.56], [-7.51, 4.33, 10.33], [-9.39, 5.42, 11.1], [-7.53, 4.32, 12.62], [-9.41, 5.42, 13.37], [-9.4, 3.27, 14.17], [-9.38, 5.44, 15.6], [-9.41, 3.35, 16.56], [-7.43, 4.36, 16.96], [-9.39, -1.08, 6.64], [-11.26, 6.5, 7.26], [-9.39, 7.58, 8.04], [-11.26, 6.5, 9.56], [-9.39, 7.58, 10.33], [-9.39, -1.08, 11.1], [-9.39, 7.6, 12.62], [-9.39, -1.09, 13.44], [-11.25, 6.5, 14.19], [-9.36, -1.09, 15.7], [-11.18, 6.5, 16.55], [-9.3, 7.59, 17.15], [-3.76, 2.17, 6.64], [-3.76, -0.0, 7.26], [-1.88, 1.08, 8.04], [-3.76, 0.0, 9.56], [-1.88, 1.08, 10.33], [-3.76, 2.17, 11.1], [-1.86, 1.09, 12.62], [-3.73, 2.14, 13.43], [-3.75, -0.01, 14.2], [-3.72, 2.12, 15.69], [-3.76, -0.06, 16.64], [-1.81, 1.02, 17.12], [-5.64, 5.42, 6.64], [-5.63, 3.25, 7.26], [-3.76, 4.33, 8.04], [-5.63, 3.25, 9.56], [-3.76, 4.33, 10.33], [-5.63, 5.42, 11.1], [-3.75, 4.3, 12.62], [-5.64, 5.4, 13.34], [-5.63, 3.23, 14.1], [-5.64, 5.38, 15.57], [-5.64, 3.21, 16.36], [-3.86, 4.36, 17.02], [-5.64, -1.08, 6.64], [-7.51, 6.5, 7.26], [-5.63, 7.58, 8.04], [-7.51, 6.5, 9.56], [-5.64, 7.58, 10.33], [-5.63, -1.08, 11.1], [-5.64, 7.59, 12.61], [-5.63, -1.06, 13.4], [-7.51, 6.5, 14.06], [-5.64, -1.06, 15.65], [-7.5, 6.5, 16.33], [-5.59, 7.45, 16.93], [-13.14, -1.08, 6.64], [-1.88, 9.75, 7.26], [-11.26, -2.17, 8.04], [-0.0, 0.0, 9.56], [-11.27, -2.17, 10.33], [-13.14, -1.08, 11.1], [-11.27, -2.15, 12.64], [-13.14, -1.06, 13.44], [-0.01, 0.01, 14.13], [-13.15, -1.04, 15.72], [-15.0, 6.5, 16.39], [-11.26, -2.2, 17.0], [-1.88, 5.42, 6.64], [-1.88, 3.25, 7.26], [-13.14, 1.08, 8.04], [-1.88, 3.25, 9.56], [-13.14, 1.08, 10.33], [-1.88, 5.42, 11.1], [-13.12, 1.08, 12.62], [-1.88, 5.38, 13.37], [-1.88, 3.24, 14.21], [-1.87, 5.36, 15.62], [-1.9, 3.26, 16.65], [-13.12, 1.14, 17.16], [-3.76, 8.67, 6.64], [-3.76, 6.5, 7.26], [-1.88, 7.58, 8.04], [-3.76, 6.5, 9.56], [-1.88, 7.58, 10.33], [-3.76, 8.67, 11.1], [-1.88, 7.58, 12.63], [-3.77, 8.68, 13.39], [-3.76, 6.48, 14.05], [-3.77, 8.68, 15.65], [-3.77, 6.46, 16.28], [-1.94, 7.54, 16.93], [-12.76, 4.67, 29.09], [-10.3, 3.61, 29.09], [-10.75, 6.03, 29.2], [-9.51, 5.46, 27.12], [-12.02, 6.56, 27.12], [-14.05, 5.19, 27.17], [-12.83, 4.58, 25.1], [-10.32, 3.51, 25.11], [-10.8, 5.94, 25.11], [-9.58, 5.32, 23.03], [-12.06, 6.41, 23.07], [-14.1, 5.05, 23.11], [-12.89, 4.48, 21.09], [-10.4, 3.33, 20.98], [-10.83, 5.8, 20.96], [-9.92, 5.12, 18.75], [-12.28, 6.31, 19.01], [-14.31, 4.98, 19.17], [-1.19, 4.13, 29.09], [-11.86, -0.18, 29.09], [-12.31, 2.24, 29.2], [-11.08, 1.66, 27.12], [-13.58, 2.76, 27.12], [-2.48, 4.65, 27.17], [-1.26, 4.04, 25.1], [-11.89, -0.28, 25.11], [-12.36, 2.15, 25.11], [-11.13, 1.53, 23.08], [-13.63, 2.62, 23.08], [-2.56, 4.53, 23.07], [-1.28, 3.96, 21.09], [-11.97, -0.47, 21.12], [-12.41, 2.03, 21.03], [-11.32, 1.3, 18.97], [-13.64, 2.65, 18.99], [-2.43, 4.41, 18.98], [-9.32, -1.29, 29.09], [-8.74, 7.4, 29.09], [-7.31, 0.07, 29.2], [-6.07, -0.5, 27.12], [-8.58, 0.6, 27.12], [-10.61, -0.77, 27.17], [-9.39, -1.38, 25.1], [-8.76, 7.3, 25.11], [-7.36, -0.02, 25.11], [-6.13, -0.65, 23.08], [-8.63, 0.45, 23.1], [-10.65, -0.91, 23.09], [-9.44, -1.54, 21.07], [-8.8, 7.1, 20.88], [-7.4, -0.2, 21.07], [-6.34, -0.66, 18.93], [-8.79, 0.34, 19.11], [-10.8, -1.01, 19.09], [-6.2, 6.29, 29.09], [-3.73, 5.24, 29.09], [-4.18, 7.66, 29.2], [-2.94, 7.08, 27.12], [-5.45, 8.18, 27.12], [-7.48, 6.81, 27.17], [-6.26, 6.2, 25.1], [-3.76, 5.13, 25.11], [-4.23, 7.56, 25.11], [-3.02, 6.92, 23.1], [-5.51, 8.04, 23.08], [-7.57, 6.7, 23.03], [-6.29, 6.12, 21.06], [-3.82, 4.95, 21.01], [-4.24, 7.4, 21.04], [-3.19, 6.7, 18.9], [-5.61, 8.08, 19.14], [-7.51, 6.62, 18.73], [-7.76, 2.5, 29.09], [-5.3, 1.45, 29.09], [-5.75, 3.87, 29.2], [-4.51, 3.29, 27.12], [-7.01, 4.39, 27.12], [-9.05, 3.02, 27.17], [-7.83, 2.41, 25.1], [-5.32, 1.34, 25.11], [-5.79, 3.77, 25.11], [-4.58, 3.15, 23.07], [-7.07, 4.27, 23.07], [-9.11, 2.9, 23.06], [-7.9, 2.24, 21.08], [-5.4, 1.19, 21.03], [-5.84, 3.63, 21.06], [-4.83, 3.04, 18.92], [-7.35, 4.28, 19.28], [-9.17, 2.76, 18.93], [-2.76, 0.34, 29.09], [-2.17, 9.03, 29.09], [-0.74, 1.7, 29.2], [-12.64, -2.13, 27.12], [-2.01, 2.22, 27.12], [-4.04, 0.85, 27.17], [-2.82, 0.24, 25.1], [-2.19, 8.93, 25.11], [-0.79, 1.6, 25.11], [-12.69, -2.26, 23.13], [-2.07, 2.09, 23.1], [-4.12, 0.73, 23.08], [-2.88, 0.16, 21.1], [-2.3, 8.79, 21.17], [-0.83, 1.48, 21.1], [-12.92, -2.46, 18.98], [-2.16, 2.08, 19.16], [-4.09, 0.68, 18.98]], "relaxed_positions_A": [[-11.27, 2.17, 6.64], [-11.26, -0.0, 7.26], [-9.39, 1.08, 8.04], [-11.26, 0.0, 9.56], [-9.39, 1.08, 10.33], [-11.26, 2.17, 11.1], [-9.37, 1.07, 12.64], [-11.23, 2.17, 13.41], [-11.24, 0.01, 14.2], [-11.25, 2.18, 15.67], [-11.2, 0.0, 16.54], [-9.35, 1.17, 17.0], [-13.14, 5.42, 6.64], [-13.14, 3.25, 7.26], [-11.26, 4.33, 8.04], [-13.14, 3.25, 9.56], [-11.27, 4.33, 10.33], [-13.14, 5.42, 11.1], [-11.25, 4.33, 12.63], [-13.11, 5.42, 13.39], [-13.12, 3.25, 14.13], [-13.09, 5.41, 15.65], [-13.14, 3.25, 16.42], [-11.36, 4.35, 17.11], [-7.51, 2.17, 6.64], [-7.51, -0.0, 7.26], [-5.63, 1.08, 8.04], [-7.51, 0.0, 9.56], [-5.64, 1.08, 10.33], [-7.51, 2.17, 11.1], [-5.62, 1.1, 12.63], [-7.51, 2.16, 13.41], [-7.49, 0.01, 14.19], [-7.5, 2.19, 15.67], [-7.48, 0.02, 16.51], [-5.65, 1.14, 17.17], [-9.39, 5.42, 6.64], [-9.39, 3.25, 7.26], [-7.51, 4.33, 8.04], [-9.39, 3.25, 9.56], [-7.51, 4.33, 10.33], [-9.39, 5.42, 11.1], [-7.51, 4.32, 12.62], [-9.38, 5.43, 13.36], [-9.37, 3.28, 14.17], [-9.35, 5.44, 15.61], [-9.38, 3.35, 16.54], [-7.42, 4.37, 16.98], [-9.39, -1.08, 6.64], [-11.26, 6.5, 7.26], [-9.39, 7.58, 8.04], [-11.26, 6.5, 9.56], [-9.39, 7.58, 10.33], [-9.39, -1.08, 11.1], [-9.37, 7.6, 12.63], [-9.37, -1.08, 13.43], [-11.23, 6.51, 14.18], [-9.33, -1.09, 15.69], [-11.15, 6.5, 16.54], [-9.3, 7.61, 17.18], [-3.76, 2.17, 6.64], [-3.76, -0.0, 7.26], [-1.88, 1.08, 8.04], [-3.76, 0.0, 9.56], [-1.88, 1.08, 10.33], [-3.76, 2.17, 11.1], [-1.85, 1.09, 12.63], [-3.71, 2.15, 13.43], [-3.74, 0.0, 14.2], [-3.71, 2.13, 15.7], [-3.74, -0.02, 16.62], [-1.79, 1.04, 17.13], [-5.64, 5.42, 6.64], [-5.63, 3.25, 7.26], [-3.76, 4.33, 8.04], [-5.63, 3.25, 9.56], [-3.76, 4.33, 10.33], [-5.63, 5.42, 11.1], [-3.73, 4.31, 12.63], [-5.62, 5.4, 13.35], [-5.61, 3.24, 14.12], [-5.62, 5.4, 15.59], [-5.61, 3.23, 16.39], [-3.84, 4.37, 17.03], [-5.64, -1.08, 6.64], [-7.51, 6.5, 7.26], [-5.63, 7.58, 8.04], [-7.51, 6.5, 9.56], [-5.64, 7.58, 10.33], [-5.63, -1.08, 11.1], [-5.62, 7.6, 12.62], [-5.61, -1.05, 13.39], [-7.49, 6.52, 14.08], [-5.61, -1.06, 15.65], [-7.49, 6.52, 16.36], [-5.58, 7.49, 16.96], [-13.14, -1.08, 6.64], [-1.88, 9.75, 7.26], [-11.26, -2.17, 8.04], [-0.0, 0.0, 9.56], [-11.27, -2.17, 10.33], [-13.14, -1.08, 11.1], [-11.25, -2.15, 12.64], [-13.12, -1.06, 13.44], [0.02, 0.01, 14.14], [-13.14, -1.05, 15.72], [-14.98, 6.49, 16.42], [-11.24, -2.2, 17.02], [-1.88, 5.42, 6.64], [-1.88, 3.25, 7.26], [-13.14, 1.08, 8.04], [-1.88, 3.25, 9.56], [-13.14, 1.08, 10.33], [-1.88, 5.42, 11.1], [-13.1, 1.08, 12.63], [-1.85, 5.39, 13.39], [-1.86, 3.25, 14.22], [-1.85, 5.37, 15.64], [-1.87, 3.28, 16.66], [-13.09, 1.13, 17.18], [-3.76, 8.67, 6.64], [-3.76, 6.5, 7.26], [-1.88, 7.58, 8.04], [-3.76, 6.5, 9.56], [-1.88, 7.58, 10.33], [-3.76, 8.67, 11.1], [-1.86, 7.58, 12.64], [-3.75, 8.69, 13.4], [-3.74, 6.5, 14.07], [-3.75, 8.68, 15.66], [-3.76, 6.47, 16.32], [-1.92, 7.54, 16.96], [-12.78, 4.67, 29.13], [-10.32, 3.61, 29.13], [-10.77, 6.03, 29.24], [-9.53, 5.45, 27.16], [-12.03, 6.55, 27.16], [-14.07, 5.18, 27.21], [-12.85, 4.58, 25.15], [-10.34, 3.5, 25.15], [-10.81, 5.93, 25.16], [-9.6, 5.32, 23.07], [-12.08, 6.41, 23.12], [-14.12, 5.06, 23.15], [-12.9, 4.49, 21.13], [-10.41, 3.33, 21.02], [-10.84, 5.79, 21.0], [-9.91, 5.12, 18.83], [-12.28, 6.3, 19.01], [-14.31, 4.99, 19.2], [-1.21, 4.12, 29.13], [-11.88, -0.18, 29.13], [-12.33, 2.24, 29.24], [-11.09, 1.66, 27.16], [-13.6, 2.76, 27.16], [-2.49, 4.64, 27.21], [-1.27, 4.03, 25.15], [-11.9, -0.29, 25.15], [-12.38, 2.14, 25.16], [-11.15, 1.53, 23.12], [-13.65, 2.63, 23.13], [-2.57, 4.53, 23.12], [-1.3, 3.97, 21.14], [-11.99, -0.45, 21.14], [-12.42, 2.04, 21.07], [-11.34, 1.34, 19.01], [-13.69, 2.62, 19.02], [-2.48, 4.42, 19.04], [-9.34, -1.29, 29.13], [-8.75, 7.4, 29.13], [-7.33, 0.07, 29.24], [-6.09, -0.51, 27.16], [-8.59, 0.59, 27.16], [-10.63, -0.77, 27.21], [-9.41, -1.38, 25.15], [-8.78, 7.3, 25.15], [-7.37, -0.02, 25.16], [-6.15, -0.65, 23.12], [-8.65, 0.45, 23.13], [-10.67, -0.9, 23.13], [-9.46, -1.55, 21.1], [-8.82, 7.09, 20.9], [-7.41, -0.23, 21.1], [-6.37, -0.65, 18.96], [-8.84, 0.35, 19.16], [-10.83, -0.99, 19.11], [-6.21, 6.29, 29.13], [-3.75, 5.23, 29.13], [-4.2, 7.66, 29.24], [-2.96, 7.08, 27.16], [-5.47, 8.18, 27.16], [-7.5, 6.81, 27.21], [-6.28, 6.2, 25.15], [-3.77, 5.13, 25.15], [-4.24, 7.56, 25.16], [-3.03, 6.93, 23.14], [-5.52, 8.04, 23.11], [-7.59, 6.69, 23.07], [-6.32, 6.1, 21.1], [-3.84, 4.96, 21.06], [-4.28, 7.39, 21.08], [-3.19, 6.74, 18.96], [-5.65, 8.08, 19.19], [-7.54, 6.61, 18.77], [-7.78, 2.5, 29.13], [-5.31, 1.44, 29.13], [-5.76, 3.86, 29.24], [-4.52, 3.29, 27.16], [-7.03, 4.39, 27.16], [-9.06, 3.02, 27.21], [-7.84, 2.41, 25.15], [-5.34, 1.34, 25.15], [-5.81, 3.77, 25.16], [-4.59, 3.15, 23.12], [-7.09, 4.26, 23.11], [-9.13, 2.89, 23.1], [-7.92, 2.24, 21.12], [-5.4, 1.19, 21.06], [-5.87, 3.61, 21.1], [-4.83, 3.06, 18.97], [-7.36, 4.26, 19.3], [-9.22, 2.76, 18.94], [-2.77, 0.33, 29.13], [-2.18, 9.03, 29.13], [-0.76, 1.7, 29.24], [-12.66, -2.13, 27.16], [-2.03, 2.22, 27.16], [-4.06, 0.85, 27.21], [-2.84, 0.24, 25.15], [-2.21, 8.92, 25.15], [-0.8, 1.6, 25.16], [-12.71, -2.26, 23.16], [-2.08, 2.1, 23.13], [-4.14, 0.72, 23.13], [-2.9, 0.16, 21.14], [-2.32, 8.78, 21.19], [-0.84, 1.48, 21.12], [-12.91, -2.43, 19.02], [-2.18, 2.08, 19.19], [-4.12, 0.67, 19.0]], "largest_force_eV_per_A": 0.021}, "run_times": ["structure search with the learned potential PET-MAD and D3 (240 atoms): 580 s on 16 vCPUs (AMD EPYC).", "r²SCAN+rVV10 relaxation of a slab in our DFT code, 3 runs (108 to 240 atoms): 107 to 622 s each on 16 vCPUs (AMD EPYC, Intel Xeon).", "r²SCAN+rVV10 single point of a slab in our DFT code (240 atoms): 427 s on 60 vCPUs (AMD EPYC).", "r²SCAN+rVV10 single point of a slab in our DFT code, 2 runs (108 to 132 atoms): 127 to 222 s each on 16 vCPUs (Intel Xeon)."]}